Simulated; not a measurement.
{"formula": "CuAuIn2S4", "space_group": "Fmm2", "property": "point defect", "of": {"defect": "S vacancy", "site": ["S", "8c", 0, 0.2469, 0.0972]}, "method": {"name": "r²SCAN supercell at one k-point, searched from several starting structures in PBEsol, corrected for its size, and set against HSE06's band edges", "program": "VASP 6.6.1, with our DFT code for the band edges and the permittivity, and pydefect 0.10.1 for the correction", "known_error": "Seven anion vacancies' levels were 0.6 eV from measured ones on average; formation energies were 0.5 eV off for Schottky and Frenkel pairs, nearly all in halides, and a like calculation of neutral oxygen vacancies was 0.8 eV off."}, "notes": ["The remaining notes are on the crystal's structure and ground state.", "r²SCAN puts Cu's and Ag's filled d levels too high, so such a compound's gap is typically 0.6 to 1.1 eV too narrow, and can close."], "caution": "Some of these results are doubtful; see the notes after them.", "structure": {"cell": {"a": 7.994, "b": 7.987, "c": 11.441}, "sites": [["Cu", "4a", 0, 0, 0], ["Au", "4a", 0, 0, 0.4008], ["In", "8b", 0.25, 0.25, 0.2263], ["S", "8c", 0, 0.2469, 0.0972], ["S", "8d", 0.2151, 0, 0.8612]], "relaxed_in": "r²SCAN", "starting_structure": "a calculated one from the Alexandria database"}, "values": {"host_band_gap_eV": 1.75, "stable_charges": [2, 0], "further_charges_may_be_stable": true, "transition_levels": [{"charges": "+2/0", "above_valence_band_eV": 0.65, "below_conduction_band_eV": 1.1}], "formation_energy_with_fermi_level_at_valence_band_top_eV": {"+2": 0.41, "0": 1.71, "-1": 3.48, "-2": 5.32}, "formation_energy_with_fermi_level_in_mid_gap_eV": 1.71, "growth_for_these_energies": {"favours_the_defect": "most", "chemical_potentials_from_elements_at_0_K_eV": {"S": -0.39}, "in_equilibrium_with": ["the phases into which the crystal would decompose, in its place", "elemental Au", "solid AuInS₂ from OQMD", "solid CuInS₂ from the Materials Project", "solid CuIn₅S₈ from the Materials Project"]}, "opposite_growth": {"chemical_potentials_from_elements_at_0_K_eV": {"S": -0.12}, "in_equilibrium_with": ["the phases into which the crystal would decompose, in its place", "solid AuInS₂ from OQMD", "solid CuInS₂ from the Materials Project", "solid CuIn₅S₈ from the Materials Project", "solid AuS from our own calculations"], "adds_to_formation_energy_eV": 0.27}}, "ground_state": {"method": "r²SCAN", "program": "our DFT code", "energy_above_hull_meV_per_atom": 51, "magnetic_order": "none"}, "notes_on_the_results": {"notes": ["Charges from +2 to −2 were calculated, in a supercell of 48 atoms whose images lie 10.6 Å apart. There, at one mean-value k-point, away from Γ, VASP relaxed 14 defect structures with PBEsol, and then, with r²SCAN, the best at each charge that the defect held. A relaxation stops, often at its first step in the second functional, once it is predicted to gain under 4 meV more in the first or 8 meV in the second, and that gain is counted. One that runs out of steps may have up to 50 meV left. The size correction (after Kumagai and Oba) uses a static permittivity of 10.2 to 12.8 by axis. Of two sites it is on the one that is lowest at a charge of +2, by 0.44 eV in PBEsol. Its other charges were started only there, and on another site its levels may differ.", "Aligned by the mean electrostatic potential, HSE06's valence-band top lies 0.65 eV below r²SCAN's, and its conduction-band bottom 0.12 eV above r²SCAN's, whose gap is 0.98 eV with the supercell's settings. These values leave out spin–orbit coupling, which hardly changes the ground state's gap. Unless it is said below, a deep level stays put while those edges move, so its depth changes by that edge's shift.", "The level (+2/0) takes more than one electron at once, and there the charge +1 lies at most 0.65 eV higher (which is what a free hole adds to the charge of 0), so the size of any negative U isn't known. No negative state was found to be stable in the gap (though the crossing (0/−1) lies only 0.02 eV inside the conduction band).", "At a charge of +2, its nearest Cu (at first 2.26 Å away) moves about 0.75 Å outwards, and its 2 nearest In (at first 2.49 Å away) move about 0.9 Å outwards. At a charge of 0, its nearest Cu (at first 2.26 Å away) moves about 0.65 Å outwards, and its 2 nearest In (at first 2.49 Å away) move about 0.45 Å inwards.", "At a charge of −2 it or the atoms near it can rearrange, but the best such structure that was found misses being stable by 0.11 eV where it comes nearest: its nearest Cu (at first 2.26 Å away) moves about 0.45 Å inwards, and its 2 nearest In (at first 2.49 Å away) move about 0.55 Å inwards.", "These energies put the crystal 51 meV per atom above its competing phases of other formulas, so it is taken as level with them, which narrows the chemical potentials' range or fixes them.", "A separate search, for the crystal's doping limits, found this defect lower, with a formation energy at the valence-band top of 3.07 eV at a charge of −1, though perhaps on another site. So a stable charge or a level may be missing or wrong here.", "No growth is in equilibrium with so unstable a crystal. Its own atoms' chemical potentials are on average 0.05 eV higher than those that are used, and one element's may be many times that, which would shift the formation energies, but not the levels.", "The level (+2/0) lies inside r²SCAN's own valence band, and would leave the gap if it moved with that edge to HSE06's."]}, "run_times": {"this_property": ["Our DFT code, r²SCAN single point (8 atoms, 4×4×4 k-mesh): 11 s on 4 vCPUs (Intel Xeon).", "Our DFT code, HSE06 single point with band energies (8 atoms, 75 k-points, bands at 1 k-point): 56 s on 16 vCPUs (Intel Xeon).", "Our DFT code, r²SCAN single point with band energies (8 atoms, 5×5×5 k-mesh, bands at 4 k-points): 10 s on 4 vCPUs (Intel Xeon).", "Our DFT code, r²SCAN DFPT Γ-point phonons, permittivity and Born charges with their ground state (8 atoms, 128 k-points, 432-point k-mesh for the density and further k-points of its own for the field's response): 2.1 min on 16 vCPUs (Intel Xeon).", "pydefect, finite-size charge corrections, 15 runs: 1 to 4 s each on 4 vCPUs, summing to 39 s.", "Its runs, timed or not, include those on the perfect crystal, and any on an element, but not those behind its hull of competing phases."]}}